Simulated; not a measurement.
{"formula": "HfAuGa", "space_group": "F-43m", "property": "spin–orbit splittings at the band edges", "method": {"name": "r²SCAN with spin–orbit coupling", "program": "dft", "known_error": "In our tests on 11 semiconductors with no atom heavier than tellurium, r²SCAN's split-off energies were typically 5% under the measured ones (in Carrier and Wei, arXiv:cond-mat/0403409), while its gaps are usually too narrow, and its spin splittings have had only one test against measurement (Sakano et al., arXiv:1205.3005)."}, "notes": ["The bands, and so the gap, were made self-consistent with spin–orbit coupling, with no atom moved.", "Coordinates of k are in the reciprocal axes of the conventional cell.", "The remaining notes are on the crystal's structure and ground state.", "In an intermetallic compound, boride, carbide or silicide of a transition metal, the gap in r²SCAN can be too wide as well as too narrow.", "With spin–orbit coupling a gap in r²SCAN is usually too narrow, so it needn't be nearer the real one than the gap without."], "caution": "The crystal's structure or ground state is in some doubt; see the notes after the results.", "structure": {"cell": {"a": 6.225}, "sites": [["Hf", "4a", 0, 0, 0], ["Au", "4c", 0.25, 0.25, 0.25], ["Ga", "4b", 0.5, 0.5, 0.5]], "relaxed_in": "r²SCAN", "starting_structure": "a calculated one from the Alexandria database"}, "values": {"r²SCAN_gap_without_the_coupling_eV": 0.71, "r²SCAN_gap_with_the_coupling_eV": 0.6, "valence_top_at": "near k = (0.06, 0.06, 0.06)", "conduction_bottom_at": "X", "valence_split_off_energy_eV": 0.55, "valence_spin_splitting_meV": 46, "conduction_spin_splitting_meV": 0, "conduction_spin_splitting_coefficient_α_eV_Å": 0.11}, "ground_state": {"method": "r²SCAN", "program": "dft", "energy_above_hull_meV_per_atom": 15, "magnetic_order": "none"}, "notes_on_the_results": {"notes": ["Without the coupling, the valence edge at Γ is a threefold level. With it, the edge there is fourfold, counting spins, and a twofold level lies 554 meV lower, which is the split-off energy.", "Without the coupling, the conduction edge isn't a threefold level that lies clear of the other bands, so it gets no split-off energy.", "Spins at the valence edge: the band's two branches lie 46 meV apart. The edge lies 0.097 Å⁻¹ from Γ, where time reversal makes them meet, and 12 meV higher than the band there. At Γ the level is fourfold, or nearly, so no one linear coefficient describes it. In the directions that were tried, a step of 0.004 Å⁻¹ parts the two levels nearest the gap as an α of up to 0.11 eV Å would, which doesn't count.", "Spins at the conduction edge: the band's two branches lie within 1 meV of each other. Near X they part by 2αk, with a linear coefficient α of 0.11 eV Å across [1 0 0] and next to nothing along it. The spins turn the opposite way to k as k goes round the point, in Dresselhaus's pattern. Their component along any one axis makes up at most 50% of their squared length, with each direction of k weighted by its splitting squared. The points that are equivalent to it, or nearly, have other axes, and over them all the share is 33%. Rashba's pattern makes up 0% of the spins' squared length, with the same weights.", "The remaining notes are on the crystal's structure and ground state.", "The crystal lies 15 meV per atom above another structure of this formula, one from our own calculations in space group P6_3mc."]}, "run_times": {"this_property": ["r²SCAN+SOC single point with band energies (3 atoms, 6×6×6 k-mesh, with a search for the band edges over many further k-points): 9 s on 4 vCPUs (AMD EPYC)."]}}